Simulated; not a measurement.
{"formula": "BaNiPdO4", "space_group": "Imma", "property": "surface energy and band edges", "of": {"face": "(1 1 0)", "terminations": ["half a plane of Ba, with 2 O at 0.93 Å beneath it as cut", "half a plane of Ba, with 2 O at 0.93 Å beneath it as cut"]}, "method": {"name": "r²SCAN+U (U = 2.4 eV on Ni) on a slab", "program": "dft"}, "notes": ["The cut leaves half of one plane on each side, and a face that ends in a whole plane can have very different values.", "The cut breaks 4.6 Ba–O (2.38 to 2.45 Å), 4.6 Ni–O (2.12 Å) and 4.6 Pd–O (2.03 Å) bonds per nm², for the two new faces together.", "The slab's two sides end in the same planes, but their atoms may lie differently, so its energy and stress are their means, and any pair of numbers has one for each.", "With a U, the d or f electrons at a face may have several states, and no other was sought.", "The slab is bare and stoichiometric. A learned potential (PET-OMat) chose its cut and starting positions, from which r²SCAN+U relaxed it, with its middle held.", "The remaining notes are on the crystal's structure and ground state.", "In our tests on oxides of divalent Mn or Ni, the gap in r²SCAN with a U was mostly too narrow, by up to 1.8 eV.", "r²SCAN+U can choose the wrong magnetic order, or give one to a crystal that really has none."], "caution": "Some of these results are doubtful; see the notes after them.", "values": {"mean_surface_energy_J_per_m2": null, "ionisation_energy_eV": null, "electron_affinity_eV": null}, "structure": {"cell": {"a": 6.267, "b": 6.24, "c": 9.9}, "sites": [["Ba", "4e", 0, 0.25, 0.6343], ["Ni", "4c", 0.25, 0.25, 0.25], ["Pd", "4a", 0, 0, 0], ["O", "8h", 0, 0.0336, 0.2052], ["O", "8i", 0.2035, 0.25, 0.0264]], "relaxed_in": "r²SCAN+U (U = 2.4 eV on Ni)", "starting_structure": "a calculated one from the Alexandria database", "slab": {"atoms": 140, "thickness_A": 22.1, "surface_cell": {"a": 6.64, "b": 13.28, "gamma": 83.6}}}, "ground_state": {"method": "r²SCAN+U", "program": "dft", "energy_above_hull_meV_per_atom": 206, "magnetic_order": "ferromagnetic", "kind_of_order_is_decided_in_this_method": false}, "notes_on_the_results": {"notes": ["More than 3.5 Å below the face, neighbouring atoms move 0.5 Å against each other as the slab relaxes, so it may no longer be a piece of this crystal. So its figures are unreliable, and none is given as a value.", "The remaining notes are on the crystal's structure and ground state.", "The magnetic order is undecided, since the lowest states are too close to rank with confidence.", "The gap depends on the order: in r²SCAN+U and on the same k-points, another state, with opposed spins and no net moment, has a gap that is 0.21 eV wider."], "on_the_method": {"known_error": "None applies, since it gives no value."}}, "run_times": {"this_property": ["The learned potential PET-OMat, first guess at the structure, which DFT may not use (14 atoms): 9 s on 4 vCPUs (AMD EPYC).", "The learned potential PET-OMat, screening and relaxations of candidate slabs, 3 runs (at most 96 atoms): from 2.2 min (1 face) to 11 min (12 faces) on 16 vCPUs, summing to 17 min.", "r²SCAN+U single point, 22 runs (spin-polarised): from 24 s (28 atoms, 96 k-points) to 23 min (84 atoms, 45 k-points, cell with vacuum) on 16 vCPUs, summing to 2.1 h.", "r²SCAN+U single point, 2 runs (140 atoms, 45 k-points, spin-polarised, cell with vacuum): 23 to 50 min each on 32 vCPUs (Intel Xeon).", "r²SCAN+U relaxation in a fixed cell, 11 runs (spin-polarised, cell with vacuum): from 2.2 min (56 atoms, 8 k-points, 6 steps) to 24 min (140 atoms, 9 k-points, 11 steps) on 16 vCPUs, summing to 1.9 h.", "r²SCAN+U relaxation in a fixed cell (140 atoms, 18 k-points, spin-polarised, cell with vacuum, 18 steps): 35 min on 32 vCPUs (Intel Xeon).", "r²SCAN+U single point with band energies (140 atoms, 45 k-points, bands at 17 k-points, spin-polarised, cell with vacuum): 57 min on 32 vCPUs (Intel Xeon).", "r²SCAN+U single point with band energies, 3 runs (spin-polarised, cell with vacuum): from 3.9 min to 13 min (both of those: 84 atoms, 15 k-points, bands at 17 k-points) on 16 vCPUs, summing to 26 min.", "r²SCAN+U single point with band energies, 2 runs (14 atoms, bands at 1 k-point, spin-polarised): 22 s (48 k-points) and 36 s (5×5×5 k-mesh) on 4 vCPUs (Intel Xeon).", "HSE06 single point with band energies (14 atoms, 48 k-points, bands at 4 k-points, spin-polarised): 57 s on 16 vCPUs (Intel Xeon).", "HSE06 single point, 3 runs (spin-polarised, cell with vacuum): from 5.7 min (56 atoms, 6 k-points) to 17 min (56 atoms, 8 k-points) on 16 vCPUs (AMD EPYC), summing to 30 min.", "HSE06 single point, unfinished (56 atoms, 6 k-points, spin-polarised, cell with vacuum): 5.0 h on 16 vCPUs (AMD EPYC).", "Together these used 252 vCPU-hours.", "These runs were for 5 cuts of its faces together."]}}